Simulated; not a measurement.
{"molecule": "MgCpCl", "what": "The cross section and rate for the ionisation of chloro(cyclopentadienyl)magnesium by electrons, with its polarisability, in the gas", "formula": "C5H5ClMg", "ligands": {"Cp": "cyclopentadienyl"}, "about": "Each species is calculated as one molecule in vacuum, in its lowest form found. Molecules are chosen to fill series, and some have never been made.", "series": ["The ions of MCpCl, in the gas", "The ions of MgClX, in the gas", "The ions of MgCpX, in the gas", "The ions of MgCp₂₋ₙClₙ, in the gas"], "method": {"structure": "The lowest form found of the neutral, a singlet, from starts that the learned potential OrbMol-v2 proposed. It was relaxed in ωB97X-D3(BJ), in PySCF.", "cross_section": "The binary-encounter-Bethe (BEB) model of Kim and Rudd (Phys. Rev. A 50, 3954), a formula with no fitted constant, on the binding and kinetic energies of Hartree–Fock orbitals from PySCF 2.15.1. Those are in def2-TZVP. The level with the largest share (99%) of the orbital that ωB97X-D3(BJ)'s ion lacks is moved to ωB97M-V's vertical ionisation energy, as is any that lies above that, and the others keep Hartree–Fock's energies, which are often too deep. The rates depend strongly on those levels, so they're rougher than the peak. It's the total over all the ions that a collision gives, but leaves out excitation followed by autoionisation. Orbitals of like energies are listed together. Atoms beyond Ne have that basis uncontracted, and SBKJC core potentials, after Huo and Kim (Chem. Phys. Lett. 319, 576). Ionisation from those cores is left out.", "on_G₀W₀'s_levels": "The same sum, on ωB97X-D3(BJ)'s orbitals in that basis, with their binding energies from PySCF's G₀W₀ (density-fitted, by analytic continuation), and with no level moved. Each estimates a band of the photoelectron spectrum, without spin–orbit coupling, though beyond about 20 eV a real band often breaks up into satellites. Levels that DFT puts deeper than 40 eV only keep DFT's energies, and are marked so. A level's make-up is Löwdin's, in the free atoms' orbitals.", "dipole_and_polarisability": "ωB97M-V without its VV10 term, in PySCF, with all electrons in x2c-TZVPPall and diffuse functions. The polarisability is the electronic part alone, from the dipole in small static fields."}, "checks_against_measurements": ["On 13 measured peak cross sections of main-group molecules (etchants, CO2 and halides of Si, Ga, Ge and Sn), BEB on Hartree–Fock's levels is off by a mean of 1.54 Å² (20.6%), and it misses the limits that were set beforehand (20% in values, 50% in their differences, and 85% of those with the right sign). Its mean signed error is -9.8%, and its largest is 3.71 Å². Its differences between related molecules are 38% off, and 10 of the 11 that are clearly not zero have the right sign. On those 13, BEB on G₀W₀'s levels is off by 22.7%, and misses the limits too. On 7 more (alcohols, oxides of nitrogen and C2H2), which are too few to judge, the two are off by 12.5% and 20.6%, or 16.1% and 19.5% with a rough value for SiMe4.", "The rates, and the cross sections away from the peak, aren't checked.", "On 240 measured photoelectron bands up to 20 eV, of 50 small closed-shell molecules with no metal (matched in order), G₀W₀ is off by a mean of 0.24 eV (1.6%) and at most 1.0 eV, which passes the limit of 3% that was set beforehand. On 58 measured first bands of closed shells, many with heavy atoms, G₀W₀ is off by a mean of 0.15 eV (1.3%) and at most 0.5 eV, which passes the limit of 3% that was set beforehand. Radicals' aren't checked.", "On 16 measured polarisabilities (of hydrides, halides, three metallocenes and OsO4), ωB97M-V is off by a mean of 0.31 Å³ (3.6%), which passes the limit of 6% that was set beforehand, as do its trends. It had no case like this one, so this counts as unchecked."], "vertical_ionisation_energy_eV": {"ωB97M-V": 9.28, "PBE0-D3(BJ)": 9.18, "r²SCAN-D4": 9.04, "B2GP-PLYP-D3(BJ)": 9.3, "CCSD(T)": 9.31}, "Hartree–Fock_orbitals_[binding_eV,kinetic_eV,electrons]": [[9.3, 27.5, 4, "moved to the ionisation energy"], [11.5, 21.5, 4], [12.5, 21.6, 2], [14.8, 36.8, 4], [15.4, 22.4, 2], [15.5, 34.5, 4], [19.7, 26.0, 2], [20.6, 35.7, 4], [26.6, 41.1, 4], [27.8, 14.3, 2], [32.4, 37.5, 2], [306.0, 435.9, 10]], "BEB_cross_section_Å²": {"10 eV": 0.248, "12 eV": 1.07, "15 eV": 2.94, "20 eV": 6.46, "30 eV": 11.4, "50 eV": 15.3, "70 eV": 16.0, "100 eV": 15.3, "200 eV": 11.9, "500 eV": 6.86, "1000 eV": 4.13}, "its_peak": {"eV": 70, "Å²": 16.0}, "BEB_rate_coefficient_for_Maxwellian_electrons_m³_per_s": {"kT = 2 eV": {"value": 5.6e-16, "with_the_methods'_highest_and_lowest_ionisation_energies": [5.5e-16, 6.3e-16]}, "kT = 3 eV": {"value": 4.1e-15, "with_the_methods'_highest_and_lowest_ionisation_energies": [4e-15, 4.4e-15]}, "kT = 5 eV": {"value": 2.4e-14, "with_the_methods'_highest_and_lowest_ionisation_energies": [2.4e-14, 2.5e-14]}, "kT = 10 eV": {"value": 1.2e-13, "with_the_methods'_highest_and_lowest_ionisation_energies": [1.2e-13, 1.2e-13]}}, "on_G₀W₀'s_levels": {"G₀W₀_levels_[binding_eV,kinetic_eV,electrons,make-up]": [[9.4, 29.4, 4, "96% C 2p"], [11.1, 21.6, 4, "97% Cl 3p"], [12.1, 21.7, 2, "91% Cl 3p"], [13.6, 37.3, 4, "79% C 2p"], [14.1, 23.3, 2, "90% C 2p"], [14.2, 35.4, 4, "71% C 2p, 26% H 1s"], [18.0, 26.4, 2, "57% C 2p, 30% H 1s"], [18.5, 36.5, 4, "48% C 2p, 25% C 2s"], [23.0, 41.8, 4, "56% C 2s, 30% C 2p"], [23.6, 14.4, 2, "95% Cl 3s"], [27.5, 38.0, 2, "64% C 2s, 25% C 2p"], [280.0, 435.4, 10, "99% C 1s", "DFT's"]], "BEB_cross_section_Å²": {"10 eV": 0.208, "12 eV": 1.11, "15 eV": 3.35, "20 eV": 7.34, "30 eV": 12.9, "50 eV": 17.0, "70 eV": 17.6, "100 eV": 16.8, "200 eV": 13.0, "500 eV": 7.44, "1000 eV": 4.47}, "its_peak": {"eV": 68, "Å²": 17.6}, "BEB_rate_coefficient_for_Maxwellian_electrons_m³_per_s": {"kT = 2 eV": 5.9e-16, "kT = 3 eV": 4.5e-15, "kT = 5 eV": 2.7e-14, "kT = 10 eV": 1.3e-13}, "agreement": "Its first level, at 9.36 eV, is 1% above ωB97M-V's vertical ionisation energy without its spin–orbit shift. Its peak is 10% above that on Hartree–Fock's levels, and its rate at kT = 3 eV is 9% above theirs."}, "in_ωB97M-V": {"dipole_moment_D": 3.02, "mean_polarisability_Å³": 12.8}, "atoms_in_ωB97X-D3(BJ)_Å": "Mg 0.000 0.000 0.000; C -0.940 0.362 -2.057; C -1.989 0.245 -1.108; C -1.946 -1.065 -0.567; C -0.871 -1.758 -1.180; C -0.250 -0.876 -2.101; H -0.718 1.236 -2.654; H -2.705 1.014 -0.855; H -2.624 -1.470 0.172; H -0.587 -2.785 -0.993; H 0.591 -1.112 -2.739; Cl 1.341 0.696 1.583", "run_times": ["ωB97X-D3(BJ) relaxations of a neutral species, with its vibrations, and its single points in four functionals and with spin–orbit coupling, and its ions at that structure, its Hartree–Fock orbitals and its dipole in small fields, in PySCF (12 atoms): 718 s on 8 vCPUs (AMD EPYC).", "ωB97X-D3(BJ) single points of a neutral and its cation, with the neutral's Hartree–Fock orbitals and G0W0 levels, in PySCF (12 atoms): 77 s on 4 vCPUs (Intel Xeon)."]}